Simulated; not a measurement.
{"formula": "Ag2Ga2Se3S", "space_group": "C2", "property": "a calculation that gave no result", "of": {"calculation": "a switching path"}, "method": {"name": "a switching path, for the crystal as relaxed in r²SCAN", "program": "The DFT code for the ground state"}, "notes": ["The remaining notes are on the crystal's structure and ground state.", "r²SCAN puts Cu's and Ag's filled d levels too high, so such a compound's gap is typically 0.6 to 1.1 eV too narrow, and can close."], "structure": {"cell": {"a": 12.29, "b": 6.011, "c": 5.883, "beta": 118.43}, "sites": [["Ag", "4c", 0.1139, 0, 0.8276], ["Ga", "4c", 0.1246, 0.4961, 0.3764], ["Se", "2a", 0, 0.7206, 0], ["Se", "4c", 0.2429, 0.2359, 0.2699], ["S", "2b", 0, 0.3002, 0.5]], "relaxed_in": "r²SCAN", "starting_structure": "a calculated one from the Materials Project"}, "ground_state": {"method": "r²SCAN", "program": "dft", "energy_above_hull_meV_per_atom": 2, "magnetic_order": "none"}, "notes_on_the_results": {"notes": ["The polarisation would be the change from a reference, a non-polar structure halfway to the reversed crystal, and each one that DFT was given couldn't be relaxed, or changed too far as it relaxed. The search found only far references, which take a large shear, or a shift of over 1.2 Å for some atom or 0.56 Å as a root mean square. A real crystal may well not switch by so long a route. Of four far references that were found, DFT was given only the one that a learned potential, PET-OMat, chose after relaxing each itself. No value here is the potential's."]}, "run_times": {"this_calculation": ["The learned potential PET-OMat, screening of polarisation-switching paths (8 atoms, 4 paths): 20 s on 4 vCPUs (AMD EPYC).", "r²SCAN relaxation (8 atoms, 72 k-points, 15 steps): 22 s on 4 vCPUs (AMD EPYC).", "r²SCAN relaxation, 3 runs (8 atoms): from 8 s (192 k-points, 2 steps) to 32 s (240 k-points, 22 steps) on 16 vCPUs (AMD EPYC), summing to 62 s.", "Together these used 19 vCPU-minutes."]}}